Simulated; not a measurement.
{"material": "amorphous In₁₆As₇Se₇₇", "nominal_atomic_percent": {"As": 7.0, "In": 16.0, "Se": 77.0}, "how_its_cells_were_made": "A learned potential (a NEP) cooled 6 melts of about 100 atoms (starting temperature 1200 K) at 0.7 K/ps, under 0.3 GPa, and another, PET-MAD, annealed them. VASP, in r²SCAN+rVV10 without spin, then relaxed each glass's atoms and volume at 0 K. The melts were cooled under a load, which was chosen to bring six trial glasses near their measured densities. So fast a quench leaves more disorder than a real glass has, and the composition may really crystallise or unmix.", "cell": "Number 6 of 6. One cell's values scatter about the glass's.", "atoms_in_the_cell": {"As": 7, "In": 17, "Se": 79}, "structure": {"method": "A learned potential's quench, last relaxed in r²SCAN+rVV10 by our DFT code.", "cubic_cell_side_angstrom": 14.387, "positions_angstrom": {"As": [[12.08, 0.16, 10.5], [7.72, 4.8, 1.3], [3.14, 10.66, 3.75], [1.13, 7.64, 7.99], [11.5, 0.94, 1.35], [11.02, 12.06, 0.55], [4.71, 6.93, 10.17]], "In": [[10.75, 3.23, 5.77], [10.41, 4.72, 13.21], [14.11, 10.99, 11.08], [7.65, 1.03, 6.15], [3.87, 11.39, 11.86], [8.81, 7.98, 9.9], [8.2, 13.4, 2.65], [13.88, 10.56, 6.87], [1.62, 8.23, 12.69], [1.88, 0.07, 12.01], [4.94, 14.0, 3.97], [4.17, 13.63, 0.44], [4.46, 5.73, 13.48], [9.39, 3.09, 9.32], [5.49, 0.25, 11.61], [12.6, 7.6, 11.95], [0.08, 4.92, 13.34]], "Se": [[7.28, 4.26, 6.61], [8.87, 12.23, 9.03], [8.87, 2.4, 4.11], [10.05, 14.17, 14.21], [4.13, 5.23, 3.55], [11.53, 9.41, 4.47], [12.35, 6.25, 14.29], [0.06, 12.4, 8.69], [10.36, 10.78, 12.11], [8.58, 6.63, 4.65], [5.77, 10.2, 9.91], [1.2, 2.28, 10.66], [9.61, 3.35, 0.91], [1.29, 12.93, 3.22], [4.01, 10.01, 8.27], [2.09, 6.33, 0.11], [10.62, 6.13, 10.82], [1.2, 4.26, 7.69], [13.78, 2.16, 3.56], [9.55, 12.87, 11.19], [12.06, 9.53, 9.98], [12.95, 4.29, 2.68], [0.35, 6.33, 11.09], [3.57, 12.87, 6.04], [12.22, 3.74, 10.0], [7.75, 8.17, 6.29], [3.81, 9.51, 13.78], [1.97, 4.32, 3.36], [8.47, 9.43, 12.07], [9.16, 11.21, 1.75], [6.52, 3.28, 8.68], [8.29, 3.44, 11.63], [8.39, 6.52, 14.09], [5.68, 8.05, 13.6], [12.04, 11.51, 5.4], [2.55, 0.4, 2.48], [4.72, 8.96, 4.72], [1.99, 9.79, 10.51], [11.75, 5.32, 4.32], [6.98, 6.17, 10.05], [5.94, 1.02, 8.23], [6.32, 0.57, 1.81], [3.91, 4.89, 11.05], [7.33, 13.03, 5.14], [7.97, 1.11, 11.9], [6.57, 12.42, 9.22], [9.44, 5.03, 7.38], [13.79, 9.6, 13.35], [12.42, 13.27, 2.18], [13.09, 2.01, 5.75], [3.79, 1.52, 13.21], [6.04, 3.81, 14.3], [3.54, 4.38, 7.44], [5.4, 3.26, 3.24], [9.51, 8.97, 7.6], [13.77, 1.78, 9.33], [10.34, 0.54, 3.49], [2.15, 9.09, 2.14], [0.52, 6.01, 6.31], [0.3, 8.12, 3.18], [2.52, 3.19, 1.31], [13.51, 13.48, 12.05], [8.05, 8.15, 2.87], [3.54, 13.48, 10.15], [12.3, 3.02, 12.23], [2.0, 12.43, 13.7], [12.26, 13.27, 8.44], [5.99, 12.53, 13.13], [1.73, 9.38, 6.43], [4.8, 11.69, 2.38], [9.72, 7.67, 1.34], [0.48, 2.68, 0.29], [9.95, 1.22, 7.63], [5.13, 2.04, 5.28], [12.99, 8.32, 8.07], [12.71, 9.28, 2.47], [1.35, 13.36, 5.52], [4.02, 6.64, 7.8], [5.55, 10.31, 6.4]]}}, "density": {"method": "The volume that VASP's r²SCAN+rVV10 gave after the learned potential's quench.", "known_error": "It was about 4% under the measured density in 32 chalcogenide glasses and films.", "g_per_cm3": 4.86}, "thermal_conductivity": {"method": "Calculated by the harmonic theory of Allen and Feldman, in r²SCAN+rVV10 without spin, by our plane-wave PAW DFT code. That relaxed the cell's atoms again at its volume, to 0.003 eV/Å, and found its force constants by perturbation theory, at 300 eV and Γ. They were interpolated to 4×4×4 wavevectors. The long-ranged forces of the Born charges are left out in this cell, where the filled and empty levels at that k-point, which may be a defect's, lie within 0.5 eV, and the levels there are smeared by 0.05 eV. A mode's diffusivity sums its couplings to the others by the heat flux, and we gave that sum's delta function a Gaussian's standard deviation of 0.36 meV, which is four spacings of the lower half of the modes. The modes have Bose–Einstein statistics, and the structure is frozen at every temperature. Anharmonicity, the long free paths of sound waves, any electrons' heat and a film's interfaces are left out.", "known_error": "It usually reads low, and it failed its check on changes. For about 35 chalcogenide glasses and films at room temperature, it gave a median of about 0.75 of the measured value, and 0.6 to 1.15 for eight in ten. Most bulk selenides read about 0.7, as did Ge₂Sb₂Te₅, the best-measured film, while one laboratory's films and two Te-rich glasses mostly read high. It followed the changes among bulk Ge–Ga–Se glasses, but among like tellurides it did worse than assuming none. Other temperatures are unchecked, and many such glasses soften or crystallise below 600 K.", "at_300_k_w_per_m_k": 0.152, "along_x_y_and_z_at_300_k_w_per_m_k": [0.158, 0.149, 0.148], "by_temperature_w_per_m_k": {"100 K": 0.139, "150 K": 0.146, "200 K": 0.149, "250 K": 0.151, "300 K": 0.152, "400 K": 0.152, "500 K": 0.153, "600 K": 0.153}}, "run_times": ["r²SCAN+rVV10 relaxation, perturbation theory and Allen–Feldman sums in our DFT code (103 atoms): 1,105 s on 16 vCPUs (AMD EPYC)."]}